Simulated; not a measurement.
{"formula": "Ti2S", "space_group": "Pnma", "property": "band gap", "method": {"name": "HSE06, without phonons or spin–orbit coupling", "program": "dft", "known_error": "In our tests HSE06 closed several narrow gaps, of up to 0.3 eV, and an optical one of 0.75 eV. A zero can also be false where the real crystal has a lower symmetry."}, "notes": ["The calculation keeps the crystal's symmetry, so it could miss a gap that needs orbitals or charges to order, or atoms to pair."], "values": {"band_gap_eV": 0.0}, "measured": ["Measured on Ti2S (Pnnm): band gap 0 eV (metallic, no gap)."], "structure": {"cell": {"a": 6.461, "b": 3.314, "c": 8.015}, "sites": [["Ti", "4c", 0.0205, 0.25, 0.1694], ["Ti", "4c", 0.1489, 0.25, 0.5595], ["S", "4c", 0.273, 0.25, 0.8493]], "relaxed_in": "r²SCAN", "starting_structure": "a calculated one from the Alexandria database"}, "ground_state": {"method": "r²SCAN", "program": "dft", "energy_above_hull_meV_per_atom": 50, "band_gap_eV": 0.0, "magnetic_order": "none"}, "notes_on_the_results": {"notes": ["The remaining notes are on the crystal's structure and ground state.", "The crystal lies 50 meV per atom above another structure of this formula, a measured one (COD 2310457) in space group Pnnm."]}, "run_times": {"this_property": ["HSE06 single point with band energies (12 atoms, 108 k-points, bands at 16 k-points): 37 s on 16 vCPUs (AMD EPYC).", "HSE06 single point (12 atoms, 108 k-points): 30 s on 16 vCPUs (AMD EPYC).", "Together these used 18 vCPU-minutes."]}}